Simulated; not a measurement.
{"formula": "Ca4SiP", "space_group": "P4/mmm", "property": "electric field gradients and quadrupole couplings", "method": {"name": "r²SCAN", "program": "dft", "known_error": "In our tests on 74 crystals, 83 quadrupole couplings of various elements lay typically 10% from the measured ones, and within 25% four times in five, though small ones can be far off."}, "notes": ["The gradients are for atoms at rest. Vzz is the tensor's principal value of largest size. A coupling is the size of eQVzz/h, for the isotope's tabulated quadrupole moment Q (Stone, IAEA, INDC(NDS)-0833, 2021)."], "caution": "Some of these results are doubtful; see the notes after them.", "structure": {"cell": {"a": 4.941, "c": 6.967}, "sites": [["Ca", "4i", 0, 0.5, 0.2518], ["Si", "1a", 0, 0, 0], ["P", "1d", 0.5, 0.5, 0.5]], "relaxed_in": "r²SCAN", "starting_structure": "a calculated one from the Alexandria database"}, "values": {"sites": {"Ca": {"Vzz_1e21_V_per_m2": -1.06, "asymmetry": 0.73, "Vzz_axis": "at right angles to c", "isotope": "43Ca", "quadrupole_coupling_size_MHz": 1.05, "highest_NQR_line_MHz": 0.212}, "Si": {"Vzz_1e21_V_per_m2": 0.48, "asymmetry": 0.0}, "P": {"Vzz_1e21_V_per_m2": -0.34, "asymmetry": 0.0}}}, "ground_state": {"method": "r²SCAN", "program": "dft", "energy_above_hull_meV_per_atom": 17, "magnetic_order": "none"}, "notes_on_the_results": {"notes": ["At Si and P, a coarser mesh of k-points may change the gradient by up to a quarter, or by 0.04 × 10²¹ V/m² where it is small."]}, "run_times": {"this_property": ["r²SCAN single point with electric field gradients (6 atoms, 2,304 k-points): 8 s on 16 vCPUs (AMD EPYC).", "r²SCAN single point with electric field gradients (6 atoms, 1,134 k-points): 12 s on 4 vCPUs (AMD EPYC).", "Together these used 2.9 vCPU-minutes."]}}